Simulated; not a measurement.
{"formula": "CaNiRu", "space_group": "Imma", "property": "Bader charges", "method": {"name": "r²SCAN, with Bader's analysis of the density", "program": "our DFT code", "known_error": "In our tests on over 100 crystals, our DFT code's and VASP's mean charges of an element differed by 0.01 e in the median, and by about 0.3 e at most, in perchlorates, where our DFT code's match a calculation with all the electrons."}, "notes": ["A Bader charge is not an oxidation state: in a salt it's usually smaller, and in an alloy it also counts how the atoms share the space.", "Our own script averages the atoms' charges, and gives any maximum of the density on a bond between two like atoms of a non-metal or metalloid to those atoms.", "Electrons between the atoms, as in an electride, count as an atom's unless the density has a maximum there."], "caution": "The crystal's structure or ground state is in some doubt; see the notes after the results.", "structure": {"cell": {"a": 4.941, "b": 5.317, "c": 7.553}, "sites": [["Ca", "4e", 0, 0.25, 0.6213], ["Ni", "4a", 0, 0, 0], ["Ru", "4c", 0.25, 0.25, 0.25]], "relaxed_in": "r²SCAN", "starting_structure": "a calculated one from the Alexandria database"}, "values": {"mean_charges_e": {"Ca": 1.29, "Ni": -0.49, "Ru": -0.8}, "mean_basin_volumes_Å3": {"Ca": 12.5, "Ni": 16.3, "Ru": 20.8}}, "ground_state": {"method": "r²SCAN", "program": "our DFT code", "energy_above_hull_meV_per_atom": 36, "magnetic_order": "ferromagnetic", "kind_of_order_is_decided_in_this_method": false}, "notes_on_the_results": {"notes": ["The remaining notes are on the crystal's structure and ground state.", "The magnetic order is undecided, since the lowest states are too close to rank with confidence. DFT often gives a metal weak moments that the real one lacks, so this one's may not be real."]}, "run_times": {"this_property": ["Our DFT code, r²SCAN single point with Bader charges (6 atoms, 10×10×10 k-mesh, spin-polarised): 28 s on 16 vCPUs (AMD EPYC)."]}}